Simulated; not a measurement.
{"formula": "Lu2Ni21B6", "space_group": "Fm-3m", "property": "electric field gradients and quadrupole couplings", "method": {"name": "r²SCAN", "program": "our DFT code", "known_error": "In our tests on 74 crystals, none a known magnet or with a U, 83 quadrupole couplings lay typically 10% from the measured ones, but small ones can be far off, and in four salts with nearly degenerate d orbitals Fe's Mössbauer splittings were mostly 1.6 to 3 times too large."}, "notes": ["The gradients are for atoms at rest. Vzz is the tensor's principal value of largest size. A coupling is the size of eQVzz/h, for the isotope's tabulated quadrupole moment Q (Stone, IAEA, INDC(NDS)-0833, 2021). A site's number counts its element's sites in the structure's order.", "Spin–orbit coupling is left out, which can move the gradients at and beside Lu. In our tests it moved some heavy elements' by next to nothing, and Bi's in Bi₂Se₃ by over half.", "The gradients are those of the magnetic state, whose order, uneven filling of the orbitals or slight distortion can give a site a gradient or an asymmetry that the structure's symmetry forbids. Where it makes a site's atoms differ, the largest is given. An NQR line leaves out the hyperfine field of that order, which would split it."], "caution": "Some of these results are doubtful; see the notes after them.", "structure": {"cell": {"a": 10.539}, "sites": [["Lu", "8c", 0.25, 0.25, 0.25], ["Ni", "4a", 0, 0, 0], ["Ni", "32f", 0.3873, 0.3873, 0.3873], ["Ni", "48h", 0, 0.1686, 0.1686], ["B", "24e", 0.2706, 0, 0]], "relaxed_in": "r²SCAN", "starting_structure": "a calculated one from the Materials Project"}, "values": {"sites": {"Lu": {"Vzz_1e21_V_per_m2": 0.0}, "Ni1": {"Vzz_1e21_V_per_m2": 0.0}, "Ni2": {"Vzz_1e21_V_per_m2": 2.17, "asymmetry": 0.0, "isotope": "61Ni", "quadrupole_coupling_size_MHz": 8.5, "highest_NQR_line_MHz": 4.25}, "Ni3": {"Vzz_1e21_V_per_m2": 1.44, "asymmetry": 0.59, "isotope": "61Ni", "quadrupole_coupling_size_MHz": 5.63, "highest_NQR_line_MHz": 2.98}, "B": {"Vzz_1e21_V_per_m2": 0.21, "asymmetry": 0.0, "Vzz_axis": "along ⟨100⟩", "isotope": "11B", "quadrupole_coupling_size_MHz": 0.205, "highest_NQR_line_MHz": 0.102}}}, "ground_state": {"method": "r²SCAN", "program": "our DFT code", "energy_above_hull_meV_per_atom": 0, "magnetic_order": "ferromagnetic"}, "notes_on_the_results": {"notes": ["Among the atoms of B, Vzz lies along 3 different directions.", "By Löwdin's projections, B's p orbital along the axis of Vzz holds 0.96 electrons, and the two across it 0.98 each on average. These counts move charge from anions to cations, so they compare only between sites with like neighbours, and to about 0.03 electron. In our tests an imbalance of under 0.2 electron followed the gradient poorly.", "The gradient at Ni2 and Ni3 is less sure than the known error says. In our repeats of gradients over 0.3 × 10²¹ V/m² that passed our other checks, our DFT code's and VASP's sizes differed by over a quarter at 17 of 48 sites of Ni and 12 of 44 of Ir, against 4% of all others.", "At Ni2 and Ni3, a coarser mesh of k-points may change the gradient by up to a quarter, or by 0.04 × 10²¹ V/m² where it is small.", "The remaining notes are on the crystal's structure and ground state.", "DFT often gives a metal weak moments that the real one lacks, so this one's may not be real."]}, "run_times": {"this_property": ["Our DFT code, r²SCAN single point with electric field gradients, 2 runs (29 atoms, spin-polarised): 54 s (6×6×6 k-mesh) and 2.3 min (7×7×7 k-mesh) on 16 vCPUs (Intel Xeon).", "Our DFT code, r²SCAN single point (29 atoms, 8×8×8 k-mesh, spin-polarised): 2.6 min on 16 vCPUs (Intel Xeon).", "Together these used 93 vCPU-minutes."]}}